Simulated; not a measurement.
{"material": "amorphous Ga₆₃Sn₃₇ oxide", "family": "amorphous oxide semiconductors", "design": {"base": "Ga", "second": "Sn", "second_percent": 37, "third": null, "third_percent": 0, "fourth": null, "fourth_percent": 0}, "nominal_atomic_percent": {"Ga": 23.46, "O": 62.76, "Sn": 13.78}, "method": "One cell of this glass, which learned potentials quenched from the melt and DFT then relaxed. One cell's values scatter about the glass's. Springs kept the hot anions from pairing. So fast a quench leaves more disorder than a real glass has, and the composition may really crystallise or unmix. VASP then calculated the cells in r²SCAN+rVV10 at one k-point, without spin. A cell counts as relaxed if no force is over 0.15 eV/Å. A learned potential proposes how the ions follow a strain or a field, and directions in which it slides are pinned. That can leave one cell's modulus a fifth too high. The moduli are Voigt's averages, an upper bound. Neighbours are counted within 1.32 times the cation's usual distance to its three nearest anions, and their means are over the cations. The mean bond length averages each kind of bond's median. The formation energy is from the elements' crystals and molecules, whose runs had their own cutoff and k-meshes, with no correction. The electrons' responses are plain r²SCAN's. ε∞ is from our DFT code, by perturbation theory on a 3×3×3 mesh, with the cells as VASP had relaxed them. The ions' part of κ is VASP's, with Born charges from a finite field at one k-point. The spectrum is VASP's, of independent electrons on a 3×3×3 mesh, with the empty bands raised by HSE06's shift. Tauc's line is fitted where α is 30,000 to 200,000 per cm, and no gap is given where it ends well below the cells' lowest transitions. The index is at 633 nm, from our DFT code's ε∞, with that spectrum's dispersion.", "check_against_measurements": {"summary": "Against measurements on dense films and bulk glasses of oxides and oxynitrides, this method's mean error, and its root-mean-square error in a change, were: density 1% low and 5% (45 cases); Young's modulus 18% low and 21% (29 cases); index 1% high and 3% (34 cases); dielectric constant κ 3% low and 37% (76 cases); Tauc gap 13% low and 23% (31 cases, and 1 with no value). Over amorphous materials of all sorts, they were 1% high and 2% for 50 bond lengths, and 1% high and 13% for 53 coordination numbers. No formation energy or thermal conductivity was compared. Those cases had ε∞ from VASP's finite field at one k-point, so the index and κ with our DFT code's ε∞ haven't been compared with measurements.", "properties": {"density": {"bar": "met", "least_change_taken_as_resolved": "12%"}, "Young's modulus": {"bar": "missed, with an error in a change of 21% (23% among films), against a bar of 11% and 64% for predicting no change", "least_change_taken_as_resolved": "26%"}, "refractive index": {"bar": "missed, with an error in a change of 4.1% among films, against a bar of 3.5% and 19% for predicting no change", "least_change_taken_as_resolved": "7%"}, "dielectric constant κ": {"bar": "missed, with an error in a change of 37% (45% among films), against a bar of 15% and 90% for predicting no change", "least_change_taken_as_resolved": "57%"}, "mean bond length": {"bar": "missed, with an error in a change of 2.7% among films, against a bar of 2% and 22% for predicting no change", "least_change_taken_as_resolved": "4%"}, "mean coordination number": {"bar": "missed, with an error in a change of 13% (15% among films), against a bar of 10% and 69% for predicting no change", "least_change_taken_as_resolved": "17%"}}}, "atoms_in_the_cell": {"Ga": 24, "O": 64, "Sn": 14}, "density_g_per_cm3": 6.042, "youngs_modulus_gpa": 128.953, "mean_coordination": 5.368, "mean_bond_length_angstrom": 1.984, "formation_energy_ev_per_atom": -1.895, "static_dielectric_constant": 14.511, "refractive_index": 2.051, "bulk_modulus_gpa": 114.39, "shear_modulus_gpa": 49.139, "electronic_dielectric_constant": 4.043, "hse06_gap_between_levels_at_gamma_ev": 2.619, "failures": [], "structure_from_the_learned_potential": {"cubic_cell_side_angstrom": 10.645, "positions_angstrom": {"Ga": [[7.515, 7.917, 9.5], [6.763, 7.425, 3.702], [2.834, 3.96, 7.498], [0.914, 4.952, 9.788], [6.245, 7.789, 6.397], [9.96, 0.709, 6.588], [1.222, 1.658, 4.579], [9.184, 5.876, 8.122], [1.05, 2.142, 9.835], [1.436, 6.908, 7.395], [6.586, 6.37, 0.949], [0.657, 9.834, 8.684], [3.247, 0.634, 7.607], [5.952, 9.705, 1.182], [1.879, 9.107, 5.578], [0.724, 0.479, 1.509], [7.04, 1.082, 2.711], [2.903, 9.344, 10.607], [8.64, 4.749, 3.312], [5.87, 2.422, 9.284], [3.818, 6.166, 5.395], [5.265, 9.891, 8.827], [4.348, 10.286, 4.563], [5.794, 5.545, 8.325]], "O": [[3.21, 9.027, 3.849], [9.074, 4.344, 7.141], [1.958, 3.517, 9.055], [0.36, 8.554, 4.411], [1.844, 2.014, 0.935], [3.309, 7.691, 0.791], [4.966, 2.561, 0.292], [2.621, 5.999, 3.43], [5.064, 6.538, 6.905], [6.083, 3.638, 5.032], [6.494, 9.323, 7.42], [8.487, 8.221, 3.484], [1.857, 0.683, 8.896], [1.26, 4.974, 6.968], [2.036, 6.399, 9.091], [9.916, 0.432, 8.438], [8.086, 0.475, 4.029], [0.899, 0.123, 5.678], [2.004, 4.984, 0.701], [2.393, 10.291, 1.562], [0.315, 6.867, 1.9], [7.153, 4.527, 0.262], [7.147, 5.676, 2.743], [10.096, 6.175, 9.691], [1.12, 8.767, 7.347], [10.282, 3.518, 9.831], [2.489, 7.284, 5.926], [7.458, 2.772, 2.157], [4.178, 4.719, 8.832], [4.453, 2.929, 2.843], [10.019, 1.308, 0.365], [5.813, 8.035, 2.016], [8.773, 3.563, 4.698], [3.454, 10.057, 6.233], [7.626, 1.918, 9.887], [5.316, 0.294, 2.686], [6.682, 9.509, 9.956], [10.044, 5.754, 4.274], [4.816, 5.55, 1.354], [10.16, 6.855, 6.92], [10.129, 9.603, 1.593], [5.623, 6.753, 9.867], [8.084, 7.332, 0.524], [0.135, 0.921, 3.218], [4.525, 10.484, 0.286], [3.577, 4.428, 5.774], [7.505, 6.631, 8.184], [3.028, 1.32, 4.051], [7.544, 6.851, 5.447], [3.598, 9.222, 8.86], [3.232, 2.264, 6.737], [9.186, 8.914, 9.562], [5.499, 0.977, 5.267], [7.587, 10.619, 1.321], [6.026, 9.018, 4.872], [6.45, 3.749, 8.033], [9.783, 4.25, 1.925], [1.104, 3.641, 3.992], [5.016, 6.723, 4.114], [5.048, 1.03, 8.361], [0.178, 2.33, 6.081], [1.065, 8.958, 10.237], [9.01, 9.66, 5.871], [8.076, 1.43, 6.699]], "Sn": [[4.32, 2.706, 4.976], [7.136, 10.525, 5.789], [9.685, 9.881, 3.553], [8.785, 3.233, 0.46], [10.581, 4.24, 5.627], [3.744, 7.469, 2.728], [3.593, 5.985, 10.341], [7.528, 3.331, 6.299], [5.769, 3.82, 1.67], [1.05, 5.146, 2.536], [3.684, 1.296, 1.626], [8.588, 0.139, 10.125], [10.161, 7.838, 0.455], [9.459, 7.529, 5.198]]}}, "structure_relaxed_by_dft": {"cubic_cell_side_angstrom": 10.621, "positions_angstrom": {"Ga": [[7.536, 7.941, 9.42], [6.743, 7.398, 3.688], [2.827, 3.902, 7.484], [0.924, 4.934, 9.753], [6.194, 7.762, 6.373], [9.938, 0.71, 6.58], [1.232, 1.652, 4.583], [9.161, 5.837, 8.116], [1.002, 2.121, 9.808], [1.427, 6.888, 7.374], [6.569, 6.387, 0.905], [0.603, 9.788, 8.674], [3.222, 0.554, 7.611], [5.962, 9.698, 1.197], [1.875, 9.072, 5.544], [0.738, 0.508, 1.519], [7.027, 1.108, 2.741], [2.894, 9.342, 10.557], [8.615, 4.703, 3.308], [5.831, 2.474, 9.292], [3.777, 6.124, 5.349], [5.28, 9.924, 8.843], [4.338, 10.255, 4.521], [5.776, 5.533, 8.299]], "O": [[3.195, 8.989, 3.799], [9.054, 4.315, 7.125], [1.952, 3.481, 9.047], [0.345, 8.537, 4.384], [1.845, 2.048, 0.949], [3.31, 7.685, 0.758], [4.966, 2.591, 0.353], [2.624, 5.965, 3.422], [5.014, 6.504, 6.882], [6.071, 3.633, 5.022], [6.477, 9.286, 7.427], [8.463, 8.192, 3.46], [1.83, 0.656, 8.911], [1.261, 4.946, 6.964], [2.067, 6.372, 9.053], [9.882, 0.478, 8.443], [8.072, 0.452, 4.046], [0.896, 0.115, 5.669], [2.0, 4.98, 0.704], [2.405, 10.29, 1.54], [0.319, 6.855, 1.918], [7.11, 4.536, 0.242], [7.114, 5.628, 2.721], [10.094, 6.178, 9.67], [1.109, 8.745, 7.326], [10.223, 3.535, 9.771], [2.453, 7.249, 5.879], [7.457, 2.799, 2.181], [4.191, 4.643, 8.838], [4.44, 2.95, 2.872], [10.01, 1.332, 0.37], [5.818, 8.016, 1.998], [8.762, 3.511, 4.688], [3.457, 10.003, 6.185], [7.596, 1.929, 9.89], [5.301, 0.304, 2.68], [6.717, 9.521, 9.947], [10.008, 5.733, 4.269], [4.787, 5.57, 1.369], [10.131, 6.818, 6.903], [10.109, 9.591, 1.563], [5.584, 6.756, 9.828], [8.081, 7.341, 0.491], [0.125, 0.925, 3.221], [4.542, 10.467, 0.266], [3.563, 4.388, 5.764], [7.484, 6.612, 8.151], [3.028, 1.298, 4.017], [7.516, 6.824, 5.429], [3.588, 9.284, 8.787], [3.196, 2.2, 6.715], [9.207, 8.916, 9.508], [5.505, 0.976, 5.247], [7.601, 10.618, 1.354], [6.007, 8.998, 4.854], [6.466, 3.754, 8.022], [9.766, 4.238, 1.909], [1.112, 3.625, 3.988], [5.005, 6.697, 4.092], [5.05, 1.074, 8.343], [0.194, 2.328, 6.096], [1.073, 8.899, 10.209], [8.971, 9.599, 5.909], [8.051, 1.415, 6.697]], "Sn": [[4.312, 2.676, 4.981], [7.118, 10.483, 5.8], [9.653, 9.854, 3.516], [8.746, 3.256, 0.441], [10.559, 4.227, 5.622], [3.74, 7.432, 2.69], [3.594, 5.954, 10.316], [7.511, 3.309, 6.289], [5.771, 3.871, 1.743], [1.043, 5.121, 2.535], [3.683, 1.332, 1.617], [8.574, 0.158, 10.124], [10.151, 7.814, 0.457], [9.429, 7.518, 5.196]]}}, "run_times": ["r²SCAN response to a field in our DFT code, 4 runs (102 atoms): 26 to 28 s each on one H100."]}